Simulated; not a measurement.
{"what": "the O 1s, Hf 4f and Ti 2p XPS lines at a defect", "defect": "interstitial O", "place": "1.8 Å from the electrode's outer plane at interface 2", "stack": "amorphous HfO₂ between TiN(001) electrodes with 5.2 more O per nm²", "series": ["XPS lines: Interstitial O, in a stack of amorphous HfO₂ between TiN(001) electrodes with 5.2 more O per nm², by its depth", "XPS lines: Interstitial O at the interface, for amorphous HfO₂ between electrodes, by the electrode"], "model": "The clean cell has 301 atoms and an area of 116 Å², with sides of 10.8 and 10.8 Å. It repeats the electrode and the oxide with no vacuum, so it's a shorted capacitor with two interfaces, whose outer planes of metal are 20.0 Å apart. The electrode is 5 atomic planes of rock-salt TiN(001). It has r²SCAN's lattice. The oxide has 6 O atoms beyond its formula for each interface. So thin a glass lies partly in layers along the electrodes. In r²SCAN this glass's bands lie about 0.3 eV higher in its middle than near its faces, which a charged defect feels. The learned potential PET-MAD melted the oxide and cooled it over 19 ps to its bulk's density, with springs that kept the electrode whole and the layers from mixing. r²SCAN took the lowest of 3 such stacks, tried 14 local disturbances on it (none of the last round lowered it by over 0.06 eV), and relaxed its atoms and period. It is one model, and a real interface has many structures. A barrier comes from a straight line through the oxide's inner potentials, extended towards the metal, though in a glass they can bend. ", "method": "XPS binding energies by ΔSCF in VASP 6.6.1, with plane waves to 420 eV and PAW potentials, in the meta-GGA r²SCAN, the meta-GGA LAK and the GGA PBEsol, each self-consistent. A binding energy is the total energy with one core electron taken from one atom, less the ground state's, with the atoms held. The valence electrons relax about the hole. The hole is spherical and has no spin, and the other core electrons are frozen, so there are no multiplets, spin–orbit splittings, satellites or widths. The structures were relaxed beforehand in our DFT code's r²SCAN. The runs have the one k-point (¼, ¼, 0), 0.2 eV of Gaussian smearing and no spin. The electron goes to the Fermi level, so the cell stays neutral. The hole's periodic images are removed by this study's own model of a Gaussian charge between grounded plates, with the oxide's calculated optical permittivity. The metal's electrons screen the hole, partly on its own atom, whose gain is counted in the bands within about 1 eV of the Fermi level. Holes are made only in the metal and within about 5.5 Å of it, since in so small a cell a further one and its images can pull the oxide's conduction band down to the Fermi level. The defect has the lowest form that a search found near its site, from starts that were built by rule or proposed by learned potentials. It's named as it was built, and its bonds show what it became. Only a few of the added and near atoms have a hole. Most near ones were picked for a bond to an added atom or for the largest change of their potential in our DFT code, so they aren't typical. The Fermi level sets its charge. Its own images are removed by that model too, with the static permittivity and a charge that is fitted to the far atoms' levels. The PAW files are Hf_sv_GW, N, O and Ti_sv. Where mixing didn't settle, a run went on by direct minimisation, and any error from FEXCP is that first try's.", "known_errors": "Against measurements, this study's HSE06 values (r²SCAN's at metals) were off on average by 0.32 eV (28.4%) in 55 shifts of atoms at interfaces or defects (with the right sign in 50 of the 51 of 0.3 eV or more), 0.33 eV (12.1%) in 16 shifts between layers (with the right sign in 16 of the 16 of 0.3 eV or more) and 0.42 eV (42% of a typical shift of 1 eV) in 38 lines counted from another element's or from a metal's Fermi level. Our marks are 25% with nine right signs in ten for each of the first two groups, and 0.5 eV for the third. By those, the first misses. Without GeO₂'s values, whose miss led us to change Ge's PAW file, the first group was 0.29 eV (26.6%) off, and the first misses. 49 more measured values have no calculated one. A measured peak's assignment to a bonding is itself often inferred, and some were measured on another shell, as Ga's and Ge's 3d. Of the shifts in the first two groups, O's 12 were 0.50 eV (32.1%) off. As a test of the frozen core, HSE06's shifts between gas molecules were set against all-electron ΔSCF in PySCF: O 1s was, on average over 15 shifts, 0.02 eV (1%) off; Hf 4f was, on average over 3 shifts, 0.29 eV (21%) too large; Ti 2p was, in one shift, 0.29 eV (7%) too large. The oxide's binding energies include this model's interface dipole, and are probably too high: against 18 measurements, such stacks' barriers for electrons in our DFT code's HSE06 were 0.8 eV off on average (25%) with oxidised interfaces and 1.3 eV (42%) with stoichiometric ones, mostly too low. In r²SCAN, in two stacks on Ru, a 4 × 4 mesh of k-points lowered the metal's line by 0.12 to 0.13 eV, which can be most of a metal atom's shift, and six of the oxide's by up to 0.06 eV (6% of a shift of 1 eV). In four stacks, twice the area moved eight of the oxide's lines by −0.07 to +0.12 eV. It raised most those whose hole draws part of an electron into the oxide, as happens where the barrier is low. ", "notes": ["With the defect, O163 lies 2.8 Å from its own site in the clean stack; the added O302 has taken the site of O163; 11 bonds beyond the defect's own atoms have formed or broken, so the changes include a rearrangement of the stack.", "In r²SCAN this glass's bands lie about 0.3 eV higher in its middle than near its faces, which a charged defect feels. "], "conventions": "A shift is positive where the binding energy is higher, and counts from a layer's mean line in the clean stack: O 1s and Hf 4f from that of the amorphous HfO₂ and Ti 2p from that of the electrode. A mean line is that of the layer's regular inner atoms, with their mean initial state and the mean screening of up to three of them. In the oxide they are those 3 to 5.5 Å from the metal, which screens them more than it would a thick film, and so unevenly that this zero is uncertain by a few tenths of an eV. A shift's initial-state part is that of the core's Kohn–Sham level in the ground state, and its final-state part is the rest, which comes from how the hole is screened. Each binding energy is calculated as a difference from the same line in a gas, and put on an absolute scale by the measured O 1s at 539.9 eV in H₂O (as given in Huang, J. Chem. Theory Comput., 20, 7990, 2024) and Ti 2p₃/₂ at 465.4 eV in TiCl₄ (as given in Kahk, Faraday Discuss., 236, 364, 2022). A shift uses no measured value. Bader charges are our DFT code's, in r²SCAN, without the hole. Atoms keep their numbers in the clean stack. A depth counts from the plane that divides two layers, which an interface's own atoms can lie on either side of. Added atoms follow the last. A change is an atom's binding energy with the defect, less its own in the clean stack. Places in Å count from the defect's centre, with z across the layers.", "mean_lines_of_the_clean_stack": [{"line": "Ti 2p", "layer": "electrode", "inner_atoms": 13, "of_which_a_hole_counts_in_the_mean": 1, "shift_eV": "the zero", "Ti 2p₃/₂ binding energy from the Fermi level, eV": {"r²SCAN": 455.06, "LAK": 454.93, "PBEsol": 455.51}, "standard_deviation_of_their_initial_state_shifts_in_PBEsol_eV": 0.03}, {"line": "Hf 4f", "layer": "amorphous HfO₂", "inner_atoms": 15, "of_which_a_hole_counts_in_the_mean": 3, "shift_eV": "the zero", "Hf 4f binding energy from the Fermi level, less that of gaseous HfF₄ from the vacuum, eV": {"r²SCAN": -8.79, "LAK": -8.65, "PBEsol": -8.79}, "standard_deviation_of_their_initial_state_shifts_in_PBEsol_eV": 0.24, "part of the line that is screening by the other layers, in the continuum model, eV": -0.33}, {"line": "O 1s", "layer": "amorphous HfO₂", "inner_atoms": 31, "of_which_a_hole_counts_in_the_mean": 3, "shift_eV": "the zero", "O 1s binding energy from the Fermi level, eV": {"r²SCAN": 530.04, "LAK": 530.01, "PBEsol": 530.18}, "standard_deviation_of_their_initial_state_shifts_in_PBEsol_eV": 0.27, "part of the line that is screening by the other layers, in the continuum model, eV": -0.31}], "the_same_atoms_in_the_clean_stack": [{"atom": "Hf171", "place": "2.6 Å into the amorphous HfO₂ from the electrode's outer plane at interface 2", "bonds_angstrom": {"O299": 2.094, "O274": 2.107, "O222": 2.147, "O272": 2.158, "O232": 2.163, "O163": 2.193, "O180": 2.228, "N11": 2.66}, "bader_charge": 2.69, "Hf 4f shift, eV": {"r²SCAN": -0.08, "LAK": -0.04, "PBEsol": -0.11}, "parts_of_PBEsol's_shift_eV": {"initial_state": 0.04, "final_state": -0.15}, "Hf 4f binding energy from the Fermi level, less that of gaseous HfF₄ from the vacuum, eV": {"r²SCAN": -8.87, "LAK": -8.69, "PBEsol": -8.9}, "its_gain_of_electrons_with_the_hole_in_r²SCAN": 0.09}, {"atom": "Ti15", "place": "in the electrode's outer plane at interface 2", "bonds_angstrom": {"O163": 1.809, "N4": 2.087, "N10": 2.121, "N23": 2.14, "N11": 2.203, "N33": 2.211}, "bader_charge": 2.07, "Ti 2p shift, eV": {"r²SCAN": 0.93, "LAK": 0.98, "PBEsol": 0.78}, "parts_of_PBEsol's_shift_eV": {"initial_state": 0.49, "final_state": 0.29}, "Ti 2p₃/₂ binding energy from the Fermi level, eV": {"r²SCAN": 455.99, "LAK": 455.91, "PBEsol": 456.28}}, {"atom": "O163", "place": "1.8 Å into the amorphous HfO₂ from the electrode's outer plane at interface 2", "bonds_angstrom": {"Ti15": 1.809, "Hf171": 2.193, "Hf184": 2.194}, "bond_angles_degrees": [91, 114, 117], "bader_charge": -1.22, "O 1s shift, eV": {"r²SCAN": -0.16, "LAK": -0.14, "PBEsol": -0.19}, "parts_of_PBEsol's_shift_eV": {"initial_state": 0.41, "final_state": -0.6}, "O 1s binding energy from the Fermi level, eV": {"r²SCAN": 529.88, "LAK": 529.87, "PBEsol": 529.99}, "its_gain_of_electrons_with_the_hole_in_r²SCAN": 0.0}], "with_the_defect": [{"place": "1.8 Å into the amorphous HfO₂ from the electrode's outer plane at interface 2", "new_bonds_angstrom": {"Ti12–O222": 1.91, "Ti15–O302": 1.8, "Ti19–O179": 1.97, "Ti22–O163": 1.83, "Hf159–O222": 2.22, "O163–Hf256": 2.1, "Hf171–O302": 2.24, "Hf184–O302": 2.17}, "broken_bonds_angstrom": {"N1–Ti19": 2.77, "Ti15–O163": 3.34, "Ti22–O222": 3.22, "O163–Hf184": 4.67, "Hf171–O222": 4.45, "Hf206–O228": 2.85}, "atoms_with_a_hole": [{"atom": "O302", "which": "added", "place": "1.8 Å into the amorphous HfO₂ from the electrode's outer plane at interface 2", "bonds_angstrom": {"Ti15": 1.8, "Hf184": 2.17, "Hf171": 2.239}, "bond_angles_degrees": [90, 115, 120], "bader_charge": -1.21, "O 1s shift, eV": {"r²SCAN": -0.23, "LAK": -0.21, "PBEsol": -0.25}, "parts_of_PBEsol's_shift_eV": {"initial_state": 0.35, "final_state": -0.6}, "O 1s binding energy from the Fermi level, eV": {"r²SCAN": 529.81, "LAK": 529.8, "PBEsol": 529.93}, "its_gain_of_electrons_with_the_hole_in_r²SCAN": 0.0}, {"atom": "Hf171", "which": "bonded to the added O", "place": "2.6 Å into the amorphous HfO₂ from the electrode's outer plane at interface 2", "bonds_angstrom": {"O163": 2.074, "O299": 2.095, "O274": 2.105, "O272": 2.157, "O232": 2.171, "O180": 2.178, "O302": 2.239, "N11": 2.733}, "bader_charge": 2.7, "Hf 4f shift, eV": {"r²SCAN": -0.23, "LAK": -0.2, "PBEsol": -0.26}, "parts_of_PBEsol's_shift_eV": {"initial_state": -0.13, "final_state": -0.13}, "Hf 4f binding energy from the Fermi level, less that of gaseous HfF₄ from the vacuum, eV": {"r²SCAN": -9.02, "LAK": -8.85, "PBEsol": -9.05}, "its_gain_of_electrons_with_the_hole_in_r²SCAN": 0.06, "change_eV": {"r²SCAN": -0.15, "LAK": -0.16, "PBEsol": -0.15}, "parts_of_PBEsol's_change_eV": {"initial_state": -0.17, "final_state": 0.02}}, {"atom": "Ti15", "which": "bonded to the added O", "place": "in the electrode's outer plane at interface 2", "bonds_angstrom": {"O302": 1.8, "N4": 2.088, "N23": 2.119, "N10": 2.133, "N11": 2.209, "N33": 2.236}, "bader_charge": 2.06, "Ti 2p shift, eV": {"r²SCAN": 0.94, "LAK": 0.98, "PBEsol": 0.78}, "parts_of_PBEsol's_shift_eV": {"initial_state": 0.43, "final_state": 0.35}, "Ti 2p₃/₂ binding energy from the Fermi level, eV": {"r²SCAN": 455.99, "LAK": 455.91, "PBEsol": 456.28}, "change_eV": {"r²SCAN": 0.0, "LAK": 0.0, "PBEsol": 0.0}, "parts_of_PBEsol's_change_eV": {"initial_state": -0.06, "final_state": 0.06}}, {"atom": "O163", "which": "2.8 Å from the defect's centre", "place": "1.8 Å into the amorphous HfO₂ from the electrode's outer plane at interface 2", "bonds_angstrom": {"Ti22": 1.83, "Hf171": 2.074, "Hf256": 2.103}, "bond_angles_degrees": [106, 123, 129], "bader_charge": -1.24, "O 1s shift, eV": {"r²SCAN": -0.39, "LAK": -0.4, "PBEsol": -0.39}, "parts_of_PBEsol's_shift_eV": {"initial_state": 0.07, "final_state": -0.46}, "O 1s binding energy from the Fermi level, eV": {"r²SCAN": 529.65, "LAK": 529.61, "PBEsol": 529.79}, "its_gain_of_electrons_with_the_hole_in_r²SCAN": -0.01, "change_eV": {"r²SCAN": -0.23, "LAK": -0.26, "PBEsol": -0.21}, "parts_of_PBEsol's_change_eV": {"initial_state": -0.34, "final_state": 0.13}}], "near_atoms_angstrom": {"O302": [0.0, 0.0, 0.0], "Ti15": [0.2, -0.14, 1.78], "Hf184": [-0.09, 1.96, -0.93], "Hf171": [-2.05, -0.48, -0.77], "O180": [-0.76, 0.44, -2.26], "O272": [-2.11, 1.53, 0.01], "N23": [-0.21, 1.93, 2.02], "N11": [-1.97, -0.53, 1.97], "O163": [-1.62, -2.34, 0.06], "N4": [2.24, 0.25, 1.94], "N10": [0.58, -2.22, 2.01], "O301": [1.8, 2.5, -0.09], "Ti26": [-2.47, 1.5, 1.84], "Ti24": [1.87, 2.3, 1.73], "O185": [2.77, -2.06, -0.06], "Ti22": [-1.45, -2.63, 1.86], "O274": [-1.88, -1.87, -2.34]}, "PBEsol's initial-state changes of the near atoms' lines, with no hole, eV": {"Ti15 2p": -0.06, "Hf184 4f": -0.17, "Hf171 4f": -0.17, "O180 1s": 0.02, "O272 1s": -0.06, "N23 1s": -0.11, "N11 1s": -0.04, "O163 1s": -0.34, "N4 1s": -0.03, "N10 1s": -0.03, "O301 1s": -0.06, "Ti26 2p": 0.01, "Ti24 2p": -0.07, "O185 1s": -0.02, "Ti22 2p": -0.22, "O274 1s": -0.16}}], "agreement_of_the_functionals_on_the_changes": {"margin": 0.1, "all methods": {"on_each_atom's_sign": {"agree": 2, "disagree": 0, "too_close_to_tell": 1}, "on_each_pair's_order": {"agree": 2, "disagree": 0, "too_close_to_tell": 1}}, "LAK against r²SCAN": {"on_each_atom's_sign": {"agree": 2, "disagree": 0, "too_close_to_tell": 1}, "on_each_pair's_order": {"agree": 2, "disagree": 0, "too_close_to_tell": 1}, "mean_difference": -0.0133, "mean_absolute_difference_as_percent_of_the_mean_size": 10.5, "mean_absolute_difference_in_changes_between_atoms_as_percent_of_their_mean_size": 13.0}, "PBEsol against r²SCAN": {"on_each_atom's_sign": {"agree": 2, "disagree": 0, "too_close_to_tell": 1}, "on_each_pair's_order": {"agree": 2, "disagree": 0, "too_close_to_tell": 1}, "mean_difference": 0.00667, "mean_absolute_difference_as_percent_of_the_mean_size": 5.3, "mean_absolute_difference_in_changes_between_atoms_as_percent_of_their_mean_size": 8.7}}, "median minutes for one hole on 32 CPUs, with each functional starting from the last one's orbitals": {"PBEsol": 15.4, "r²SCAN": 12.3, "LAK": 10.5}, "run_times": ["single points of the ground state in VASP, in PBEsol, then r²SCAN, then LAK, 2 runs (301 to 302 atoms): 2,353 to 3,814 s each on 32 vCPUs (AMD EPYC).", "single points with a core hole in VASP, in PBEsol, then r²SCAN, then LAK, 14 runs (301 to 302 atoms): 1,375 to 3,103 s each on 32 vCPUs (AMD EPYC, Intel Xeon)."]}